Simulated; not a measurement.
{"formula": "Cs2CdSnI6", "space_group": "Fm-3m", "property": "spin–orbit splittings at the band edges", "method": {"name": "r²SCAN with spin–orbit coupling", "program": "dft", "known_error": "In our tests on 11 semiconductors with no atom heavier than tellurium, r²SCAN's split-off energies were typically 5% under the measured ones (in Carrier and Wei, arXiv:cond-mat/0403409), while its gaps are usually too narrow, and its spin splittings have had only one test against measurement (Sakano et al., arXiv:1205.3005)."}, "notes": ["The bands, and so the gap, were made self-consistent with spin–orbit coupling, with no atom moved.", "The crystal has an inversion, which with time reversal keeps every level twofold, so no band's spins are split."], "caution": "The crystal's structure or ground state is in some doubt; see the notes after the results.", "values": {"r²SCAN_gap_without_the_coupling_eV": 0.79, "r²SCAN_gap_with_the_coupling_eV": 0.72, "valence_top_at": "X", "conduction_bottom_at": "L", "valence_spin_splitting_meV": 0, "valence_spin_splitting_coefficient_α_eV_Å": 0, "conduction_spin_splitting_meV": 0, "conduction_spin_splitting_coefficient_α_eV_Å": 0}, "structure": {"cell": {"a": 12.074}, "sites": [["Cs", "8c", 0.25, 0.25, 0.25], ["Cd", "4a", 0, 0, 0], ["Sn", "4b", 0.5, 0.5, 0.5], ["I", "24e", 0.245, 0, 0]], "relaxed_in": "r²SCAN+rVV10", "starting_structure": "a calculated one from the Alexandria database"}, "ground_state": {"method": "r²SCAN+rVV10", "program": "dft", "energy_above_hull_meV_per_atom": 31, "magnetic_order": "none"}, "notes_on_the_results": {"notes": ["Without the coupling, neither edge is a threefold level that lies clear of the other bands, so no split-off energy is given.", "The remaining notes are on the crystal's structure and ground state.", "At its size, the gap in r²SCAN+rVV10 is typically 20 to 40% too narrow, by our tests, and can be under half the real one."]}, "run_times": {"this_property": ["r²SCAN single point, 2 runs (10 atoms): 12 s (3×3×3 k-mesh) and 20 s (5×5×5 k-mesh) on 4 vCPUs (Intel Xeon).", "r²SCAN single point with band energies, 3 runs (10 atoms, 3×3×3 k-mesh): from 26 s (bands at 22 k-points) to 48 s (bands at 48 k-points) on 4 vCPUs (Intel Xeon), summing to 1.8 min.", "r²SCAN+SOC single point with band energies (10 atoms, 3×3×3 k-mesh, with a search for the band edges over many further k-points): 12 s on 16 vCPUs (Intel Xeon).", "Together these used 12 vCPU-minutes."]}}